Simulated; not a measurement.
{"formula": "La2Pd4PtSn3", "space_group": "P-4m2", "property": "optical response and colour of a metal", "method": {"name": "r²SCAN", "program": "dft", "known_error": "In our tests on 21 metals, its reflectance near 633 nm missed the measured one by 4 percentage points in the median, but by 19 to 28 in copper, TiN and AuAl₂, and in an earlier test by 38 in VN."}, "notes": ["The spectrum is that of independent particles, without local fields or spin–orbit coupling. The free electrons' damping isn't calculated, but taken as 0.1 eV. The transitions between bands are smeared by 0.1 eV, and their lifetimes, which would smooth peaks and dips, are left out.", "A reflectance is a flat surface's at normal incidence, and the colour is that of its mirror reflection in daylight. They and ε are means over polarisations. The film is free-standing and has that mean ε, and the sunlight is AM1.5G. The sphere is far smaller than the wavelength, and a value for a range is a mean over photon energy.", "r²SCAN misplaces the f levels of La, so the transitions from or to them are unreliable.", "The lowest plasmon is taken as the first energy at which ε₁ rises through zero with an ε₂ under 2, or under 5 if that zero is sharp. The strongest peak of energy loss can lie far higher. Over 8 eV ε₁ often grazes zero, so the plasmon can be many eV wide, and another zero could have counted. Its energy hasn't been tested against measurement."], "values": {"unscreened_plasma_energy_of_free_electrons_eV": 4.51, "least_unscreened_plasma_energy_over_polarisations_eV": 2.51, "polarisation_of_plasmon_and_onset": "across c", "lowest_plasmon_eV": 11.69, "interband_onset_eV": null, "reflectance_percent": {"450 nm": 45, "550 nm": 52, "633 nm": 53, "650 nm": 52}, "permittivity_at_633_nm": {"ε1": -3.2, "ε2": 13}, "interband_ε2": {"0.5 eV": 62, "0.75 eV": 46, "1 eV": 28, "1.25 eV": 19, "1.5 eV": 16, "2 eV": 13, "3 eV": 7.9, "5 eV": 7.0}, "plasmonic_quality_−ε1/ε2_at_633_nm": 0.24, "colour_CIELAB": {"L*": 77, "a*": -2, "b*": 7, "C*": 8}, "sunlight_absorbed_by_an_opaque_piece_percent": 40, "daylight_through_a_10_nm_film_percent": 35, "width_of_hyperbolic_range_eV": 0.0, "absorption_of_a_small_sphere_in_water_um2_per_um3": {"400 to 700 nm": 24, "700 to 1350 nm": 6.6}, "mean_interband_ε2_from_800_to_2500_nm": 32}, "structure": {"cell": {"a": 4.38, "c": 11.431}, "sites": [["La", "2g", 0, 0.5, 0.2704], ["Pd", "1a", 0, 0, 0], ["Pd", "1b", 0.5, 0.5, 0], ["Pd", "2g", 0, 0.5, 0.6442], ["Pt", "1c", 0.5, 0.5, 0.5], ["Sn", "1d", 0, 0, 0.5], ["Sn", "2g", 0, 0.5, 0.8718]], "relaxed_in": "r²SCAN", "starting_structure": "a calculated one from the Alexandria database"}, "ground_state": {"method": "r²SCAN", "program": "dft", "energy_above_hull_meV_per_atom": 80, "magnetic_order": "none"}, "notes_on_the_results": {"notes": ["The free electrons' plasma energy is 4.51 eV (5.2 across c and 2.5 along c). The plasmon is given for light polarised across c, where the crystal conducts best. That polarisation's ε₁ first rises through zero at 3.07 eV, but with an ε₂ of 7.3 that is too damped to count as a plasmon. The lowest zero that is sharp, or has little loss, is the plasmon at 11.69 eV.", "For light polarised across c, the ε₂ of the transitions between bands is already over 1 at 0.3 eV, the lowest energy that is looked at, so no onset is given. A clear window, in which it stays under 1 just above the plasmon, is looked for only where the plasmon lies under 5 eV.", "At 633 nm, by axis, ε is −5.4 + 14i across c and 1.4 + 12i along c. Depending on the polarisation, it reflects 57% across c and 44% along c, a contrast of 13 points.", "Between 0.5 and 5 eV, a small sphere of it in water absorbs with its most prominent peak at 2.96 eV, where its cross-section for each volume is 34 μm² per μm³ and ε is −0.89 + 7.5i for the polarisation that absorbs most. By 5 eV that cross-section has risen further, to 65. The sphere's plasmon needs ε₁ near −3.5 and a small ε₂.", "From 1.88 eV to 2.36 eV, ε₁ is negative for one polarisation and positive for another, and that is the widest of several such stretches. But to count as hyperbolic it has to be larger in size than ε₂ in both, and no such range is 0.05 eV wide. Within that stretch it comes nearest at 2.12 eV, where ε is −4.9 + 12i across c and 2.3 + 14i along c."]}, "run_times": {"this_property": ["r²SCAN single point with independent-particle optics (10 atoms, 294 k-points, 147-point k-mesh for the optics, 193 bands, k·p interpolation between the k-points): 3.9 min on 4 vCPUs (Intel Xeon)."]}}